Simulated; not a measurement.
{"formula": "Pd2Ge", "space_group": "P-62m", "property": "relaxed structure and ground state", "method": {"name": "optB88-vdW", "program": "VASP 6.6.1", "in_general": "The crystal is relaxed with density functional theory in VASP, a plane-wave PAW code, using optB88-vdW, a nonlocal van der Waals functional, with spin. DFT starts from a learned potential's guess (PET-MAD or PET-OMat) where that lies near the starting structure, and from the starting structure too where the guess goes far. A few collinear magnetic orders are tried wherever a moment survives, and the relaxation keeps the starting symmetry unless such an order lowers it. All this is at 0 K, for perfectly ordered crystals, without zero-point energy, spin–orbit coupling or a Hubbard U. VASP gives the energies, forces and stresses, and our own optimiser moves the atoms and the cell, with the stress corrected for the finite cutoff."}, "structure": {"cell": {"a": 6.76, "c": 3.509}, "sites": [["Pd", "3f", 0.3922, 0, 0], ["Pd", "3g", 0.7314, 0, 0.5], ["Ge", "1a", 0, 0, 0], ["Ge", "2d", "1/3", "2/3", 0.5]], "relaxed_in": "optB88-vdW", "starting_structure": "a calculated one from the Materials Project", "before_relaxation": {"space_group": "P-62m", "cell": {"a": 6.693, "c": 3.498}, "sites": [["Pd", "3f", 0.3936, 0, 0], ["Pd", "3g", 0.7334, 0, 0.5], ["Ge", "1a", 0, 0, 0], ["Ge", "2d", "1/3", "2/3", 0.5]]}}, "values": {"volume_Å3_per_atom": 15.43, "density_g_per_cm3": 10.24, "formation_energy_eV_per_atom": -0.492, "band_gap_eV": 0.0, "magnetic_order": "none"}, "notes_on_the_results": {"notes": ["Relaxed Pd₂Ge: space group P-62m, 9 atoms in the primitive cell, 15.43 Å³ per atom, 10.24 g/cm³", "Neighbours: Pd1 has 5 Ge (1 at 2.65 and 4 at 2.72 Å) and 6 Pd (2 at 2.89 and 4 at 2.93 Å). Pd2 has 4 Ge (2 at 2.50 and 2 at 2.53 Å) and 6 Pd (2 at 2.89 and 4 at 2.93 Å). Ge1 has 9 Pd (6 at 2.53 and 3 at 2.65 Å) [tricapped trigonal prism]. Ge2 has 9 Pd (3 at 2.50 and 6 at 2.72 Å). The shortest Ge–Ge distance is 3.51 Å.", "Formation energy: −0.492 eV per atom, from fcc Pd (space group Fm-3m, ferromagnetic in optB88-vdW, unlike the real metal) and Ge (space group Fd-3m).", "Magnetism: no moments. No lower state came from starting with parallel spins.", "Band gap (optB88-vdW): none, so it is a metal. Its electrons could fill whole bands, but these overlap the next by at least 1.85 eV. The density of states at the Fermi level, averaged over about 0.1 eV, is 0.23 per eV per atom."]}, "run_times": {"this_calculation": ["VASP, optB88-vdW single point, 4 runs (9 atoms): from 40 s (225 k-points, light settings) to 1.7 min (396 k-points) on 16 vCPUs, summing to 4.7 min.", "The learned potential PET-OMat, finite-difference Hessian to precondition DFT's relaxation (9 atoms): 12 s on 4 vCPUs (AMD EPYC).", "VASP, optB88-vdW relaxation (9 atoms, 225 k-points, 4 steps): 5.4 min on 16 vCPUs (AMD EPYC).", "VASP, optB88-vdW single point with band energies (9 atoms, 396 k-points, bands at 98 k-points): 3.2 min on 16 vCPUs (AMD EPYC).", "Together these used 3.6 vCPU-hours."]}}